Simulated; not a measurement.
{"material": "amorphous Zr₆₅Hf₃₅ oxide", "family": "amorphous high-κ oxides", "design": {"base": "Zr", "second": "Hf", "second_percent": 35, "third": null, "third_percent": 0, "fourth": null, "fourth_percent": 0, "nitrogen": 0}, "nominal_atomic_percent": {"Hf": 11.67, "O": 66.67, "Zr": 21.67}, "method": "One cell of this glass, which learned potentials quenched from the melt and DFT then relaxed. One cell's values scatter about the glass's. Springs kept the hot anions from pairing. So fast a quench leaves more disorder than a real glass has, and the composition may really crystallise or unmix. VASP then calculated the cells in r²SCAN+rVV10 at one k-point, without spin. A cell counts as relaxed if no force is over 0.15 eV/Å. A learned potential proposes how the ions follow a strain or a field, and directions in which it slides are pinned. That can leave one cell's modulus a fifth too high. The moduli are Voigt's averages, an upper bound. Neighbours are counted within 1.32 times the cation's usual distance to its three nearest anions, and their means are over the cations. The mean bond length averages each kind of bond's median. The formation energy is from the elements' crystals and molecules, whose runs had their own cutoff and k-meshes, with no correction. The electrons' responses are plain r²SCAN's. The spectrum is of independent electrons on a finer mesh, with the empty bands raised by HSE06's shift. Tauc's line is fitted where α is 30,000 to 200,000 per cm, and no gap is given where it ends well below the cells' lowest transitions. The index is at 633 nm, from ε∞ in a finite field, with that spectrum's dispersion.", "check_against_measurements": {"summary": "Against measurements on dense films and bulk glasses of oxides and oxynitrides, this method's mean error, and its root-mean-square error in a change, were: density 1% low and 5% (45 cases); Young's modulus 18% low and 21% (29 cases); index 1% high and 3% (34 cases); dielectric constant κ 3% low and 37% (76 cases); Tauc gap 13% low and 23% (31 cases, and 1 with no value). Over amorphous materials of all sorts, they were 1% high and 2% for 50 bond lengths, and 1% high and 13% for 53 coordination numbers. No formation energy or thermal conductivity was compared.", "properties": {"density": {"bar": "met", "least_change_taken_as_resolved": "12%"}, "Young's modulus": {"bar": "missed, with an error in a change of 21% (23% among films), against a bar of 11% and 64% for predicting no change", "least_change_taken_as_resolved": "26%"}, "refractive index": {"bar": "missed, with an error in a change of 4.1% among films, against a bar of 3.5% and 19% for predicting no change", "least_change_taken_as_resolved": "7%"}, "dielectric constant κ": {"bar": "missed, with an error in a change of 37% (45% among films), against a bar of 15% and 90% for predicting no change", "least_change_taken_as_resolved": "57%"}, "Tauc gap": {"bar": "missed, with an error in a change of 23%, against a bar of 9% and 39% for predicting no change", "least_change_taken_as_resolved": "26%"}, "mean bond length": {"bar": "missed, with an error in a change of 2.7% among films, against a bar of 2% and 22% for predicting no change", "least_change_taken_as_resolved": "4%"}, "mean coordination number": {"bar": "missed, with an error in a change of 13% (15% among films), against a bar of 10% and 69% for predicting no change", "least_change_taken_as_resolved": "17%"}}}, "known_limit": "In the comparison with measurements, five of nine films with much La or Zr had a calculated κ of 1.6 to 1.8 times the measured one, though two of LaLuO₃ had a third too little. So a rise in κ that comes from adding either may not be real.", "atoms_in_the_cell": {"Hf": 12, "O": 68, "Zr": 22}, "density_g_per_cm3": 6.935, "youngs_modulus_gpa": 143.911, "mean_coordination": 6.441, "mean_bond_length_angstrom": 2.118, "formation_energy_ev_per_atom": -3.695, "bulk_modulus_gpa": 144.986, "shear_modulus_gpa": 53.917, "failures": [], "structure_from_the_learned_potential": {"cubic_cell_side_angstrom": 10.794, "positions_angstrom": {"Hf": [[6.689, 8.35, 3.361], [9.621, 8.485, 7.531], [7.809, 1.833, 1.17], [10.327, 2.187, 3.093], [6.747, 6.01, 6.587], [2.768, 8.741, 2.262], [5.246, 3.828, 1.247], [2.949, 5.997, 0.79], [7.968, 6.623, 0.998], [3.086, 9.285, 5.967], [7.53, 4.355, 9.542], [10.519, 9.637, 0.4]], "O": [[6.489, 10.4, 3.567], [3.799, 3.153, 9.792], [2.932, 7.956, 0.324], [1.416, 1.867, 2.22], [4.618, 8.197, 3.141], [0.894, 0.481, 10.58], [6.355, 2.47, 2.515], [3.481, 10.527, 1.81], [8.012, 7.713, 6.724], [6.379, 0.376, 0.716], [2.992, 4.009, 1.581], [9.613, 4.411, 9.775], [6.614, 0.263, 8.854], [8.627, 0.993, 2.756], [7.789, 5.149, 5.042], [6.049, 7.283, 4.97], [8.335, 2.378, 8.894], [1.177, 5.889, 10.607], [5.391, 2.243, 7.874], [1.568, 5.478, 7.433], [9.843, 9.94, 6.057], [4.623, 10.265, 7.035], [0.05, 2.82, 7.711], [8.928, 1.689, 5.973], [7.259, 6.448, 9.836], [3.4, 5.974, 9.16], [8.979, 0.27, 0.072], [1.081, 3.06, 10.29], [3.235, 7.269, 5.666], [0.697, 8.114, 6.268], [2.666, 4.984, 4.614], [5.324, 4.828, 3.043], [9.721, 2.608, 0.951], [6.669, 8.251, 1.298], [2.025, 9.162, 4.187], [10.516, 0.395, 4.184], [0.508, 8.844, 9.483], [0.84, 2.534, 4.78], [4.032, 2.309, 3.976], [6.289, 2.104, 5.477], [7.8, 6.625, 3.002], [9.006, 8.365, 0.405], [5.293, 4.847, 5.683], [2.768, 6.633, 2.643], [4.012, 10.714, 4.673], [3.122, 2.814, 6.734], [7.381, 4.608, 0.87], [0.355, 4.183, 2.785], [0.648, 9.156, 2.05], [5.483, 7.373, 7.553], [1.944, 0.099, 6.681], [10.694, 0.389, 8.249], [4.376, 1.92, 1.085], [6.393, 2.835, 10.506], [2.66, 8.647, 8.065], [8.263, 9.235, 8.763], [5.682, 8.855, 9.618], [7.218, 10.547, 6.338], [4.925, 5.703, 0.467], [8.695, 9.021, 3.858], [3.271, 0.568, 9.681], [8.71, 3.485, 3.473], [5.756, 4.937, 8.439], [10.352, 6.736, 8.317], [8.184, 4.837, 7.593], [0.035, 6.976, 3.987], [10.4, 5.086, 5.636], [9.737, 5.913, 1.577]], "Zr": [[10.227, 4.758, 7.626], [1.324, 6.269, 5.491], [2.404, 1.871, 0.456], [7.327, 1.554, 7.319], [5.252, 6.88, 9.531], [4.345, 6.333, 4.226], [1.591, 7.033, 8.854], [4.349, 1.442, 6.03], [10.267, 1.933, 9.568], [0.115, 1.206, 6.247], [3.891, 4.087, 8.081], [4.857, 0.675, 2.865], [7.361, 9.593, 10.603], [2.314, 3.333, 3.576], [6.374, 9.212, 7.623], [10.788, 4.474, 0.706], [6.59, 3.742, 4.268], [5.159, 1.323, 9.827], [0.003, 9.002, 4.337], [9.407, 5.432, 3.721], [1.79, 10.361, 8.728], [8.322, 0.061, 4.606]]}}, "structure_relaxed_by_dft": {"cubic_cell_side_angstrom": 10.783, "positions_angstrom": {"Hf": [[6.69, 8.337, 3.359], [9.626, 8.491, 7.528], [7.796, 1.835, 1.157], [10.306, 2.185, 3.085], [6.746, 6.004, 6.576], [2.757, 8.725, 2.256], [5.242, 3.831, 1.245], [2.946, 5.98, 0.791], [7.962, 6.622, 1.002], [3.084, 9.274, 5.958], [7.517, 4.347, 9.53], [10.504, 9.629, 0.402]], "O": [[6.482, 10.384, 3.574], [3.794, 3.153, 9.793], [2.897, 7.946, 0.305], [1.403, 1.87, 2.214], [4.621, 8.177, 3.123], [0.895, 0.471, 10.574], [6.346, 2.469, 2.508], [3.475, 10.511, 1.809], [8.016, 7.705, 6.733], [6.367, 0.38, 0.723], [2.986, 4.008, 1.58], [9.603, 4.41, 9.756], [6.61, 0.265, 8.848], [8.609, 1.004, 2.75], [7.789, 5.144, 5.041], [6.048, 7.282, 4.974], [8.319, 2.367, 8.909], [1.168, 5.877, 10.599], [5.375, 2.245, 7.861], [1.574, 5.469, 7.43], [9.829, 9.94, 6.04], [4.631, 10.247, 7.015], [0.042, 2.806, 7.703], [8.914, 1.698, 5.964], [7.256, 6.443, 9.83], [3.39, 5.956, 9.172], [8.976, 0.266, 0.075], [1.076, 3.054, 10.276], [3.235, 7.262, 5.659], [0.705, 8.123, 6.262], [2.663, 4.986, 4.602], [5.331, 4.829, 3.041], [9.708, 2.602, 0.944], [6.674, 8.254, 1.299], [2.035, 9.136, 4.179], [10.507, 0.396, 4.169], [0.497, 8.835, 9.472], [0.83, 2.534, 4.774], [4.024, 2.308, 3.979], [6.283, 2.086, 5.463], [7.791, 6.614, 3.001], [9.002, 8.35, 0.395], [5.288, 4.835, 5.691], [2.763, 6.632, 2.639], [4.005, 10.696, 4.66], [3.096, 2.82, 6.723], [7.369, 4.594, 0.866], [0.343, 4.177, 2.786], [0.639, 9.142, 2.057], [5.476, 7.365, 7.544], [1.957, 0.112, 6.677], [10.669, 0.367, 8.238], [4.372, 1.919, 1.088], [6.379, 2.83, 10.497], [2.659, 8.638, 8.054], [8.265, 9.237, 8.752], [5.681, 8.845, 9.608], [7.227, 10.538, 6.339], [4.926, 5.711, 0.476], [8.686, 9.01, 3.842], [3.266, 0.574, 9.663], [8.687, 3.488, 3.452], [5.757, 4.937, 8.442], [10.348, 6.735, 8.301], [8.177, 4.818, 7.583], [0.043, 6.971, 3.985], [10.393, 5.079, 5.63], [9.727, 5.907, 1.573]], "Zr": [[10.223, 4.752, 7.616], [1.332, 6.269, 5.491], [2.402, 1.873, 0.457], [7.318, 1.556, 7.312], [5.249, 6.872, 9.518], [4.345, 6.325, 4.217], [1.589, 7.032, 8.868], [4.329, 1.44, 6.025], [10.254, 1.919, 9.564], [0.113, 1.202, 6.245], [3.886, 4.081, 8.07], [4.861, 0.672, 2.857], [7.355, 9.588, 10.587], [2.302, 3.326, 3.587], [6.377, 9.202, 7.614], [10.769, 4.466, 0.699], [6.592, 3.727, 4.261], [5.146, 1.317, 9.822], [0.006, 9.005, 4.32], [9.408, 5.435, 3.722], [1.792, 10.351, 8.718], [8.308, 0.065, 4.596]]}}, "run_times": ["melt and quench on the learned potential PET-MAD-S 1.6 (with VASP's single points, to correct its pressure), 6 runs (99 to 102 atoms): 6,675 to 13,291 s each on 4 vCPUs (AMD EPYC).", "r²SCAN+rVV10 relaxation in VASP, 6 runs (99 to 102 atoms): 365 to 651 s each on 16 vCPUs (AMD EPYC).", "r²SCAN response to a field in VASP, 4 runs (99 to 102 atoms): 915 to 3,324 s each on 16 vCPUs (AMD EPYC, Intel Xeon).", "r²SCAN+rVV10 force constants in VASP, 4 runs (99 to 102 atoms): 515 to 628 s each on 16 vCPUs (AMD EPYC, Intel Xeon).", "r²SCAN+rVV10 elastic constants in VASP, 6 runs (99 to 102 atoms): 673 to 1,357 s each on 16 vCPUs (AMD EPYC, Intel Xeon).", "HSE06 levels in VASP, 4 runs (99 to 102 atoms): 175 to 256 s each on 16 vCPUs (AMD EPYC, Intel Xeon).", "r²SCAN optical spectrum in VASP, 4 runs (99 to 102 atoms): 704 to 1,111 s each on 16 vCPUs (AMD EPYC)."]}